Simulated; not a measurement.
{"formula": "CeSbTe", "space_group": "Pnma", "property": "Bader charges", "method": {"name": "r²SCAN+rVV10, with Bader's analysis of the density", "program": "our DFT code", "known_error": "In our tests on over 100 crystals, our DFT code's and VASP's mean charges of an element differed by 0.01 e in the median, and by about 0.3 e at most, in perchlorates, where our DFT code's match a calculation with all the electrons."}, "notes": ["A Bader charge is not an oxidation state: in a salt it's usually smaller, and in an alloy it also counts how the atoms share the space.", "Our own script averages the atoms' charges, and gives any maximum of the density on a bond between two like atoms of a non-metal or metalloid to those atoms.", "Electrons between the atoms, as in an electride, count as an atom's unless the density has a maximum there.", "The values leave out spin–orbit coupling.", "The remaining notes are on the crystal's structure and ground state.", "r²SCAN leaves the 4f electron of trivalent Ce at the Fermi level, which can make an insulator a metal. A partly filled 4f shell has several states in r²SCAN, and a calculation can end in one that is up to 0.1 eV per atom above the lowest.", "r²SCAN+rVV10 can give a metal moments that are too large, or that the real one lacks, and can choose the wrong order."], "caution": "The crystal's structure or ground state is in some doubt; see the notes after the results.", "values": {"mean_charges_e": {"Ce": 1.6, "Sb": -0.52, "Te": -1.08}, "mean_basin_volumes_Å3": {"Ce": 21.5, "Sb": 30.8, "Te": 37.6}}, "structure": {"cell": {"a": 18.861, "b": 4.367, "c": 4.367}, "sites": [["Ce", "4c", 0.1382, 0.25, 0.246], ["Sb", "4c", 0, 0.25, 0.7423], ["Te", "4c", 0.3142, 0.25, 0.2471]], "relaxed_in": "r²SCAN+rVV10", "starting_structure": "a measured one from the Crystallography Open Database"}, "ground_state": {"method": "r²SCAN+rVV10", "program": "our DFT code", "energy_above_hull_meV_per_atom": 0, "magnetic_order": "ferromagnetic", "kind_of_order_is_decided_in_this_method": false}, "notes_on_the_results": {"notes": ["The remaining notes are on the crystal's structure and ground state.", "The magnetic order is undecided, since the lowest states are too close to rank with confidence.", "A distortion to a lower symmetry shifts atoms by up to 0.03 Å, which is averaged out in the structure that is given."]}, "run_times": {"this_property": ["Our DFT code, r²SCAN+rVV10 single point with Bader charges, with its SCF unconverged (24 atoms, 120 k-points, spin-polarised): 10 min on 16 vCPUs (AMD EPYC).", "Our DFT code, r²SCAN+rVV10 single point with Bader charges (24 atoms, 120 k-points, spin-polarised): 35 min on 32 vCPUs (AMD EPYC).", "Together these used 21 vCPU-hours."]}}